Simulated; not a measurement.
{"formula": "C5H8ClN3", "space_group": "C2/m", "property": "band gap under pressure", "method": {"name": "r²SCAN+rVV10, from cells of slightly less and more volume with the shape and atoms relaxed, at 0 K", "program": "dft", "known_error": "In our tests of r²SCAN on nine mostly stiff crystals without moments, the gap's dE/d ln V was on average 1.0 eV from the measured one and its dE/dP 7 meV per GPa, though a soft crystal's error per GPa can be many times that."}, "notes": ["Its molecules, chains or layers are only weakly bound to one another, so the modulus, and any slope per GPa, is rough.", "The remaining notes are on the crystal's structure and ground state.", "In a crystal of molecules, the gap in r²SCAN+rVV10 was typically 35 to 45% narrower than by G₀W₀ in our tests."], "caution": "Some of these results are doubtful; see the notes after them.", "values": {"gap_slope_with_pressure_meV_per_GPa": -8.1, "gap_slope_with_log_volume_eV": 0.12, "least_direct_gap_slope_with_log_volume_eV": -0.17, "hydrostatic_bulk_modulus_GPa": 14.6}, "structure": {"cell": {"a": 10.729, "b": 9.035, "c": 6.634, "beta": 96.8}, "sites": [["C", "4i", 0.2082, 0, 0.349], ["C", "8j", 0.0171, 0.1326, 0.2577], ["C", "8j", 0.1458, 0.1339, 0.3191], ["H", "4i", 0.1398, 0, 0.8083], ["H", "4i", 0.3083, 0, 0.3968], ["H", "8j", 0.0032, 0.3498, 0.7986], ["H", "8j", 0.1374, 0.2501, 0.857], ["H", "8j", 0.1927, 0.2396, 0.3398], ["N", "4i", 0.0429, 0, 0.7687], ["N", "8j", 0.0523, 0.2566, 0.7736], ["Cl", "4i", 0.331, 0, 0.8763]], "relaxed_in": "r²SCAN+rVV10", "starting_structure": "a measured one from the Crystallography Open Database"}, "ground_state": {"method": "r²SCAN+rVV10", "program": "dft", "energy_above_hull_meV_per_atom": 117, "band_gap_eV": 2.97, "magnetic_order": "none"}, "notes_on_the_results": {"notes": ["With 2% less and more volume (steps of 0.02 in ln V), and the shape and atoms relaxed, the pressure changes by +0.32 and −0.27 GPa, which is a bulk modulus of 14.6 GPa. Each 1% of volume changes a by 0.14%, b by 0.09% and c by 0.75%, and the angles too.", "The r²SCAN+rVV10 gap changes by −1 meV when squeezed and by +4 meV when stretched, so dE/d ln V is 0.12 eV and dE/dP is −8.1 meV per GPa. The two sides differ, so that slope is rough.", "The least direct gap changes by +5 meV when squeezed and by −2 meV when stretched, so its dE/d ln V is −0.17 eV and its dE/dP is 11.3 meV per GPa. The two sides differ, so that slope is rough.", "A slope of under 1 eV in the volume is within the method's error, so even its sign is unsure."]}, "run_times": {"this_property": ["r²SCAN+rVV10 relaxation in a fixed cell, 7 runs (34 atoms, 120 k-points): from 9 s (1 step) to 35 s (7 steps) on 16 vCPUs (Intel Xeon), summing to 2.8 min.", "r²SCAN+rVV10 single point with band energies, 3 runs (34 atoms, 30 k-points): from 5 s (bands at 26 k-points) to 15 s (bands at 59 k-points) on 16 vCPUs (Intel Xeon), summing to 28 s.", "Together these used 53 vCPU-minutes."]}}